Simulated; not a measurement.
{"material": "amorphous SiO₂/largely crystalline HfO₂ with an oxide layer of 50% Ge and 50% Ra", "family": "dipole layers between amorphous silica and largely crystalline hafnia", "design": {"dopant": "Ra", "codopant": "Ge", "share": 50}, "added_cations_1e14_per_cm2": {"Ge": 3.63, "Ra": 3.63}, "method": "Learned potentials made this structure. NEP89 quenched the two films, and PET-MAD relaxed them, and then, with every mass set to 25 u, melted the middle of the stack at 5000 K, held it at 3200 K for 4.5 ps, cooled it to 1400 K in 9 ps and then to 100 K, and relaxed it. r²SCAN at 500 eV (PAW, Γ point, dipole correction) then relaxed it for up to 12 steps, towards 0.12 eV/Å. Atoms tagged 0 stayed where the potentials put them, and those tagged 2 moved as one body. The undoped stacks' and crystalline oxides' values were calculated beforehand in the DFT code, with the same PAW files. A threshold shift is the vacuum step of a blank, which is the same stack with a layer of HfO₂, less this stack's.", "check_against_measurements": "This method missed its check: for six elements, differences between mean shifts were 0.32 V off, where 0.25 was allowed and predicting no change gives 0.44. That supports a large change's direction, and not its size. The other quantities are unchecked. No measured shift was compared for Ge. No measured shift was compared for Ra.", "limits": "There is no silicon channel, gate metal or fixed charge, and the layer was put at the interface by hand. The potentials have no explicit long-range electrostatics. PET-MAD's energies favour large dipoles more than r²SCAN's do, so it probably exaggerates differences between layers. The slab's free faces can set its gap. The melt's height is fixed by an assumed volume for each oxide, which the added thickness mostly repeats.", "note": "This is one small glass. Its step scatters from glass to glass by 0.6 to 1.2 V, depending on the layer, so only the mean of many is a prediction. A state's shares are as the DFT code divides it among the atoms, and another division would give other shares.", "zero_of_the_shifts": "The blank only adds HfO₂ to HfO₂, which should shift nothing, yet its vacuum step lies 0.26 ± 0.05 V from that of the stack with no layer, for an unknown cause. So the zero of these shifts is unsure by about that much, and those from the blank were mostly more negative than the measured ones.", "threshold_shift_of_all_cells_V": {"mean": -0.895, "standard_error": 0.082, "cells": 118, "mean_from_the_stack_with_no_layer": -0.644}, "r2SCAN": {"vacuum_step_hafnia_less_silica_eV": -1.632, "slab_gap_eV": 3.535, "highest_filled_state_shares": {"O": 0.91, "Si": 0.04, "Hf": 0.0, "Ge": 0.0, "Ra": 0.05}, "lowest_empty_state_shares": {"O": 0.63, "Si": 0.02, "Hf": 0.07, "Ge": 0.19, "Ra": 0.09}, "threshold_shift_V": -0.367, "largest_force_left_eV_per_angstrom": 0.046, "dopants": {"Ge": {"effective_coordination_number": 3.94, "oxygen_bond_angstrom": 1.765, "share_of_its_oxygens_on_Si": 0.23, "share_of_its_oxygens_on_Hf": 0.46}, "Ra": {"effective_coordination_number": 5.82, "oxygen_bond_angstrom": 2.812, "share_of_its_oxygens_on_Si": 0.33, "share_of_its_oxygens_on_Hf": 0.48}}, "Si_O_Si_bridges": 45, "oxygens_on_one_Si": 6, "O_O_bonds": 0}, "HSE06_on_that_structure": {"vacuum_step_hafnia_less_silica_eV": -1.759, "slab_gap_eV": 4.565}, "structure_from_the_learned_potentials": {"cell_angstrom": [10.5, 10.5, 30.0], "elements": "O O O O Si O O Si O O O Si O O Si O O Si O O O O O O O O O O Si O Si O Si O O Si O Si O O O O Si O Si O O Si O O Si Si Si O O Si O O O O O Si Si O Si Si O Si Si Si O O O O O O O O O O O Hf Hf O Hf Hf O O O O O O O O O O O O O Hf O Hf O Hf O O O Hf O O O O Hf O O O O O Hf O Hf O Hf Hf Hf Hf Hf Hf Hf Hf O O O Hf Hf O O Hf O O O Hf O Hf Ge O Ra Ra O O Ge O Ra Ra O Ge O O O Ge O O O O", "tags": "10111101010011110011001101001001100010001001010101010111000000010100100111211111222121211122212122222212121112221111221211211111212212222222111211111111111111111111", "positions_angstrom": [[1.564, 2.006, 9.943], [8.316, 8.392, 5.549], [2.122, 5.072, 13.58], [2.194, 0.496, 11.979], [2.691, 1.793, 11.093], [7.968, 3.789, 11.573], [6.318, 6.711, 5.37], [3.354, 4.216, 13.098], [1.421, 1.264, 5.624], [6.001, 10.342, 10.632], [6.534, 1.057, 6.049], [5.37, 5.598, 6.062], [4.116, 1.58, 10.313], [7.364, 3.904, 14.339], [9.172, 9.867, 13.356], [10.005, 2.066, 11.88], [9.181, 1.003, 5.69], [1.27, 0.757, 8.921], [8.212, 9.134, 10.048], [8.031, 1.383, 10.313], [0.269, 9.429, 5.825], [5.67, 9.144, 5.857], [10.478, 9.533, 12.442], [3.027, 7.34, 9.158], [2.613, 5.385, 7.665], [6.626, 6.048, 11.22], [7.86, 4.992, 8.226], [8.038, 2.604, 7.407], [5.035, 5.893, 11.147], [3.978, 0.631, 5.825], [2.709, 4.539, 6.281], [9.095, 5.931, 10.389], [3.287, 8.146, 10.528], [3.137, 3.019, 6.578], [5.168, 0.045, 8.122], [8.206, 8.943, 8.449], [0.886, 10.015, 9.895], [0.126, 0.5, 6.208], [1.202, 4.577, 5.688], [2.591, 0.856, 7.994], [2.802, 2.995, 12.169], [9.595, 8.329, 7.87], [6.825, 8.054, 6.131], [4.46, 5.276, 9.762], [2.78, 1.459, 6.493], [4.594, 4.934, 12.354], [8.992, 4.563, 5.887], [8.057, 5.404, 11.534], [10.44, 6.802, 5.896], [6.072, 5.993, 14.87], [10.389, 5.257, 6.369], [1.23, 9.777, 11.472], [3.793, 6.082, 8.506], [9.524, 0.685, 14.312], [9.54, 3.465, 9.631], [7.583, 10.427, 10.841], [3.939, 5.173, 5.393], [8.042, 10.459, 7.884], [7.034, 8.044, 7.76], [0.086, 0.824, 7.82], [4.993, 6.322, 7.462], [9.786, 8.22, 6.255], [7.77, 4.099, 6.877], [3.658, 9.605, 10.021], [9.235, 4.966, 9.096], [4.763, 0.213, 9.685], [6.305, 4.276, 6.218], [5.329, 0.082, 6.499], [8.94, 2.615, 10.865], [7.97, 1.132, 6.772], [10.423, 5.112, 8.004], [2.021, 8.341, 11.526], [4.96, 1.72, 18.891], [10.165, 1.687, 18.783], [5.81, 7.046, 24.576], [7.022, 3.709, 20.107], [7.348, 0.024, 20.585], [8.822, 8.674, 14.339], [2.557, 9.097, 19.96], [4.978, 8.815, 18.886], [8.572, 1.794, 22.813], [1.852, 8.791, 24.202], [4.438, 0.043, 23.103], [6.962, 5.602, 18.463], [9.686, 3.544, 23.103], [5.648, 5.237, 20.438], [5.85, 5.289, 22.62], [9.793, 5.325, 18.823], [8.79, 6.288, 15.772], [1.78, 6.751, 20.152], [8.251, 7.04, 24.628], [3.0, 0.042, 24.626], [3.323, 5.293, 22.814], [9.966, 3.541, 21.071], [0.559, 7.044, 24.574], [2.43, 1.359, 20.134], [5.81, 3.542, 24.578], [0.602, 8.79, 22.617], [3.0, 3.542, 24.63], [1.851, 5.292, 24.202], [8.251, 0.042, 24.626], [7.104, 8.791, 24.203], [7.081, 6.909, 20.744], [1.852, 1.79, 24.202], [0.452, 1.976, 16.256], [0.6, 5.293, 22.616], [10.144, 10.495, 20.834], [0.496, 5.209, 20.447], [4.268, 5.488, 18.921], [3.323, 1.793, 22.814], [8.574, 8.791, 22.813], [8.571, 5.293, 22.812], [8.363, 6.742, 19.279], [8.671, 3.574, 16.882], [2.691, 0.128, 17.545], [1.328, 3.725, 19.357], [8.251, 3.544, 24.63], [5.85, 1.784, 22.62], [10.466, 3.575, 17.643], [0.6, 1.783, 22.618], [3.49, 7.298, 19.18], [4.853, 0.004, 21.002], [7.103, 1.79, 24.204], [8.784, 0.163, 19.056], [0.75, 8.641, 20.529], [7.148, 3.561, 18.017], [0.644, 1.935, 20.497], [6.155, 1.857, 20.493], [4.437, 3.543, 23.106], [3.728, 0.18, 19.298], [3.0, 7.042, 24.628], [5.851, 8.79, 22.62], [7.892, 8.642, 18.866], [9.688, 0.043, 23.101], [7.103, 5.292, 24.204], [3.323, 8.792, 22.813], [0.56, 3.544, 24.572], [4.438, 7.044, 23.103], [5.81, 0.043, 24.576], [0.559, 0.042, 24.574], [5.718, 3.593, 16.604], [6.205, 8.82, 20.532], [4.592, 7.132, 20.952], [9.688, 7.043, 23.101], [5.735, 4.203, 14.972], [8.626, 5.945, 12.977], [0.813, 6.884, 15.046], [3.265, 3.308, 17.486], [1.097, 4.596, 16.485], [8.758, 0.013, 16.973], [7.835, 5.649, 14.531], [7.909, 10.24, 12.412], [0.006, 3.292, 13.883], [7.08, 8.577, 16.171], [0.708, 9.583, 15.945], [1.565, 9.314, 17.473], [7.498, 1.682, 18.749], [0.167, 9.149, 18.614], [2.394, 7.771, 17.413], [10.095, 0.492, 15.966], [4.712, 3.519, 21.028], [9.837, 7.072, 20.848], [4.44, 7.382, 11.361], [4.196, 3.59, 14.422]]}, "structure_after_r2SCAN": {"cell_angstrom": [10.5, 10.5, 30.0], "elements": "O O O O Si O O Si O O O Si O O Si O O Si O O O O O O O O O O Si O Si O Si O O Si O Si O O O O Si O Si O O Si O O Si Si Si O O Si O O O O O Si Si O Si Si O Si Si Si O O O O O O O O O O O Hf Hf O Hf Hf O O O O O O O O O O O O O Hf O Hf O Hf O O O Hf O O O O Hf O O O O O Hf O Hf O Hf Hf Hf Hf Hf Hf Hf Hf O O O Hf Hf O O Hf O O O Hf O Hf Ge O Ra Ra O O Ge O Ra Ra O Ge O O O Ge O O O O", "tags": "10111101010011110011001101001001100010001001010101010111000000010100100111211111222121211122212122222212121112221111221211211111212212222222111211111111111111111111", "positions_angstrom": [[1.571, 2.0, 9.942], [8.316, 8.392, 5.549], [1.993, 4.974, 13.642], [2.222, 0.45, 11.966], [2.684, 1.774, 11.108], [8.084, 3.726, 11.662], [6.318, 6.711, 5.37], [3.26, 4.182, 13.149], [1.421, 1.264, 5.624], [6.046, 10.406, 10.636], [6.534, 1.057, 6.049], [5.37, 5.598, 6.062], [4.111, 1.582, 10.312], [7.28, 3.872, 14.418], [9.187, 9.815, 13.407], [10.125, 2.041, 11.89], [9.181, 1.003, 5.69], [1.27, 0.757, 8.921], [8.211, 9.123, 10.047], [8.135, 1.364, 10.328], [0.269, 9.429, 5.825], [5.67, 9.144, 5.857], [10.503, 9.501, 12.485], [3.044, 7.356, 9.138], [2.613, 5.385, 7.665], [6.591, 5.892, 11.285], [7.86, 4.992, 8.226], [8.038, 2.604, 7.407], [4.994, 5.856, 11.173], [3.978, 0.631, 5.825], [2.709, 4.539, 6.281], [9.059, 5.9, 10.414], [3.314, 8.147, 10.517], [3.137, 3.019, 6.578], [5.168, 0.045, 8.122], [8.206, 8.943, 8.449], [0.881, 10.017, 9.899], [0.126, 0.5, 6.208], [1.202, 4.577, 5.688], [2.591, 0.856, 7.994], [2.809, 2.94, 12.204], [9.595, 8.329, 7.87], [6.825, 8.054, 6.131], [4.436, 5.265, 9.766], [2.78, 1.459, 6.493], [4.442, 4.984, 12.394], [8.992, 4.563, 5.887], [8.062, 5.339, 11.588], [10.44, 6.802, 5.896], [5.976, 5.966, 14.929], [10.389, 5.257, 6.369], [1.227, 9.752, 11.477], [3.793, 6.082, 8.506], [9.553, 0.603, 14.4], [9.558, 3.469, 9.634], [7.632, 10.43, 10.861], [3.939, 5.173, 5.393], [8.042, 10.459, 7.884], [7.034, 8.044, 7.76], [0.086, 0.824, 7.82], [4.993, 6.322, 7.462], [9.786, 8.22, 6.255], [7.77, 4.099, 6.877], [3.709, 9.602, 10.032], [9.235, 4.966, 9.096], [4.789, 0.229, 9.696], [6.305, 4.276, 6.218], [5.329, 0.082, 6.499], [9.047, 2.588, 10.893], [7.97, 1.132, 6.772], [10.423, 5.112, 8.004], [2.034, 8.324, 11.495], [4.887, 1.608, 19.049], [10.088, 1.562, 18.947], [5.807, 6.928, 24.746], [6.969, 3.591, 20.243], [7.305, -0.079, 20.724], [8.804, 8.621, 14.375], [2.52, 8.973, 20.176], [4.928, 8.71, 19.064], [8.569, 1.677, 22.984], [1.849, 8.674, 24.372], [4.436, -0.075, 23.273], [6.903, 5.49, 18.634], [9.683, 3.427, 23.273], [5.597, 5.124, 20.582], [5.848, 5.171, 22.79], [9.73, 5.205, 19.001], [8.657, 6.257, 15.862], [1.734, 6.63, 20.31], [8.249, 6.923, 24.798], [2.997, -0.076, 24.797], [3.32, 5.175, 22.985], [9.946, 3.429, 21.25], [0.556, 6.926, 24.744], [2.374, 1.228, 20.337], [5.807, 3.424, 24.748], [0.599, 8.673, 22.787], [2.997, 3.424, 24.8], [1.849, 5.174, 24.372], [8.248, -0.076, 24.797], [7.101, 8.673, 24.374], [7.044, 6.791, 20.915], [1.85, 1.672, 24.373], [0.374, 1.869, 16.416], [0.598, 5.175, 22.786], [10.094, 10.373, 21.004], [0.466, 5.081, 20.58], [4.216, 5.369, 19.088], [3.32, 1.676, 22.984], [8.571, 8.674, 22.983], [8.569, 5.176, 22.982], [8.307, 6.629, 19.444], [8.574, 3.515, 17.026], [2.666, 0.018, 17.719], [1.268, 3.594, 19.481], [8.248, 3.426, 24.8], [5.847, 1.666, 22.79], [10.384, 3.488, 17.776], [0.597, 1.666, 22.788], [3.445, 7.176, 19.348], [4.823, -0.109, 21.179], [7.1, 1.673, 24.374], [8.721, 0.058, 19.163], [0.701, 8.525, 20.683], [7.044, 3.462, 18.13], [0.585, 1.813, 20.639], [6.108, 1.75, 20.626], [4.434, 3.426, 23.277], [3.672, 0.06, 19.494], [2.997, 6.924, 24.798], [5.848, 8.672, 22.79], [7.839, 8.524, 19.019], [9.686, -0.075, 23.271], [7.1, 5.174, 24.375], [3.32, 8.674, 22.983], [0.557, 3.426, 24.742], [4.435, 6.926, 23.274], [5.807, -0.074, 24.746], [0.556, -0.075, 24.744], [5.629, 3.561, 16.692], [6.176, 8.71, 20.682], [4.56, 7.017, 21.126], [9.686, 6.925, 23.271], [5.654, 4.18, 15.063], [8.58, 5.898, 13.048], [0.686, 6.865, 15.028], [3.156, 3.079, 17.501], [0.957, 4.504, 16.596], [8.717, -0.114, 17.081], [7.743, 5.622, 14.588], [7.961, 10.24, 12.429], [-0.19, 3.253, 14.034], [6.983, 8.474, 16.255], [0.699, 9.486, 16.065], [1.533, 9.205, 17.601], [7.425, 1.578, 18.873], [0.161, 9.061, 18.77], [2.389, 7.682, 17.58], [10.057, 0.372, 16.076], [4.693, 3.407, 21.21], [9.796, 6.952, 21.017], [4.482, 7.386, 11.333], [4.128, 3.58, 14.469]]}, "run_times": ["melt and quench of 2 cells with the learned potential PET-MAD, 64 runs (164 atoms): 2,034 to 4,594 s each on 4 vCPUs (AMD EPYC, Intel Xeon).", "r²SCAN relaxation, 128 runs (164 atoms): 271 to 3,019 s each on 16 vCPUs (AMD EPYC, Intel Xeon).", "HSE06 single point, 4 runs (164 atoms): 438 to 837 s each on 16 vCPUs (AMD EPYC, Intel Xeon)."]}